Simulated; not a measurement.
{"formula": "TiRh", "space_group": "Pm-3m", "property": "lattice thermal conductivity", "of": {"temperature_K": 300}, "method": {"name": "harmonic phonons by finite displacements in r²SCAN", "program": "Our DFT code for the forces and phonopy 4.13 for the interpolation, with our own scripts for the force constants and sums", "known_error": "In our tests of r²SCAN, 11 of 136 crystals with a measured structure had an imaginary mode, and in 7 crystals whose lowest mode was at 20i to 73i cm⁻¹, VASP's lay within 9 cm⁻¹ of it."}, "notes": ["The electrons are smeared by 0.15 eV, which weakens any anomaly that comes from the Fermi surface.", "In a metal an imaginary mode can depend on the functional: in our test on a compound without moments, one of about 70i cm⁻¹ in r²SCAN was a real 75 in PBEsol.", "The k-points can move a metal's low modes far: in our tests a denser mesh raised one by half in one metal, and made a large imaginary one real in another.", "Wavevectors q are in the reciprocal axes of the conventional cell.", "The remaining notes are on the crystal's structure and ground state.", "A real form can lie above another if it is made at high pressure or temperature. DFT can also misrank two forms, as r²SCAN puts rutile above anatase, and hcp Co above bcc."], "caution": "Some of these results are doubtful; see the notes after them.", "values": {"conductivity_W_per_m_K": null}, "structure": {"cell": {"a": 3.09}, "sites": [["Ti", "1a", 0, 0, 0], ["Rh", "1b", 0.5, 0.5, 0.5]], "relaxed_in": "r²SCAN", "starting_structure": "a calculated one from the Materials Project"}, "ground_state": {"method": "r²SCAN", "program": "our DFT code", "energy_above_hull_meV_per_atom": 46, "magnetic_order": "none"}, "notes_on_the_results": {"notes": ["No conductivity was calculated, since the Boltzmann equation needs every phonon to be real.", "The imaginary modes weren't calculated again with more k-points, although too few can make one where the bands are steep.", "There are imaginary modes at 1 of the 6 wavevectors that were calculated. The lowest calculated mode is 47i cm⁻¹ at q = (1/2, 1/4, 1/4). It has 95% of its kinetic energy on Rh. Rh moves furthest. So the crystal, as calculated, would distort at 0 K, unless zero-point motion prevents it. Heat can make such a structure stable, which harmonic phonons can't show.", "The remaining notes are on the crystal's structure and ground state.", "The crystal lies 46 meV per atom above another structure of this formula, one built by analogy with a form of ZrRh, in space group Cmcm."]}, "run_times": {"this_property": ["Our DFT code, r²SCAN single point (2 atoms, 8,192 k-points): 8 s on 4 vCPUs (AMD EPYC).", "Our DFT code, r²SCAN single point, 7 runs: from 17 s (4 atoms, 4,096 k-points) to 64 s (8 atoms, 2,048 k-points) on 16 vCPUs, summing to 4.2 min.", "phonopy, phonon spectrum and thermal properties from given force constants (2 atoms): 2 s on 4 vCPUs (AMD EPYC).", "phonopy, phonon density of states from given force constants (2 atoms): 2 s on 4 vCPUs (AMD EPYC).", "Together these used 69 vCPU-minutes."]}}